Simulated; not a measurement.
{"formula": "MgRuSb", "space_group": "Pnma", "property": "Bader charges", "method": {"name": "r²SCAN, with Bader's analysis of the density", "program": "our DFT code", "known_error": "In our tests on over 100 crystals, our DFT code's and VASP's mean charges of an element differed by 0.01 e in the median, and by about 0.3 e at most, in perchlorates, where our DFT code's match a calculation with all the electrons."}, "notes": ["A Bader charge is not an oxidation state: in a salt it's usually smaller, and in an alloy it also counts how the atoms share the space.", "Our own script averages the atoms' charges, and gives any maximum of the density on a bond between two like atoms of a non-metal or metalloid to those atoms.", "Electrons between the atoms, as in an electride, count as an atom's unless the density has a maximum there.", "The values leave out spin–orbit coupling."], "caution": "The crystal's structure or ground state is in some doubt; see the notes after the results.", "values": {"mean_charges_e": {"Mg": 1.6, "Ru": -1.04, "Sb": -0.56}, "mean_basin_volumes_Å3": {"Mg": 6.5, "Ru": 23.3, "Sb": 27.5}}, "structure": {"cell": {"a": 7.078, "b": 4.448, "c": 7.294}, "sites": [["Mg", "4c", 0.0139, 0.25, 0.1848], ["Ru", "4c", 0.3557, 0.25, 0.9618], ["Sb", "4c", 0.2137, 0.25, 0.6306]], "relaxed_in": "r²SCAN", "starting_structure": "a calculated one from the Alexandria database"}, "ground_state": {"method": "r²SCAN", "program": "our DFT code", "energy_above_hull_meV_per_atom": 101, "magnetic_order": "none"}, "notes_on_the_results": {"notes": ["The remaining notes are on the crystal's structure and ground state.", "The crystal lies 101 meV per atom above another structure of this formula, one from Alexandria in space group P4/nmm."]}, "run_times": {"this_property": ["Our DFT code, r²SCAN single point with Bader charges (12 atoms, 400 k-points): 27 s on 16 vCPUs (Intel Xeon)."]}}